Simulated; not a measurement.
{"material": "amorphous Ge₀.₇Zr₀.₃O₂ on monolayer WS₂", "family": "amorphous insulators on monolayer channels", "design": {"channel": "WS2", "host": "Ge", "guest": "Zr", "share": 0.3, "nitrogen": 0}, "what": "band alignment of amorphous Ge₀.₇Zr₀.₃O₂ and monolayer WS₂, as the mean of 16 stacks", "method": "A stack is periodic, with one perfect trigonal prismatic sheet of 12 formula units between the two faces of a film of the insulator. The film was melted and quenched alone by the learned potential PET-MAD, with every mass set to 25 u, and four hydrogens on each face, which extra anions balance (two H₂O in an oxide). Restraints kept it within 21 Å, the anions apart, and each hydrogen on an anion near its face. That potential, with D3's dispersion, laid the sheet on the film and set the stack's height. Then r²SCAN+rVV10 relaxed its atoms for up to about eight steps at Γ, and r²SCAN at one other k-point lined up the sheet and the film's middle by the potentials at their atoms. The insulator's edges are medians over 6 cells of the glass alone, which PET-MAD quenched and r²SCAN relaxed. They are from PBE0 with 1/ε∞ of exact exchange, in one snapshot of PET-MAD's zero-point and 300 K vibrations. The sheet is cut from the 2H crystal, as r²SCAN+rVV10 relaxes that. Its edges are the free sheet's in HSE06, each moved as spin–orbit coupling moves r²SCAN's. The code is our DFT code, but for the crystal, the spin–orbit shifts and the glass's ε∞, which are VASP's. The optical permittivity is from r²SCAN in VASP.", "check_against_measurements": {"summary": "This method failed its check, against 20 barriers for holes by photoemission on MoS₂ and WS₂ of one or more layers. A change of insulator was 1.31 eV off (root mean square), where 0.5 was allowed and predicting no change gives 1.28. The values were 1.0 eV off, and the worst, one each of TiO₂ and ZnO, 2.5 eV. Three changes of channel on silica were 0.95 eV off, against 0.57. Six conduction edges by internal photoemission were from 0.4 eV too low to 1.4 eV too high. These figures are from before hydrogen was tethered to the anions in the melt. The channel's gap, which the barrier for electrons subtracts, is unchecked, as are the density, the permittivity and the bonds.", "properties": {}}, "caveats": ["The barriers rest on the dipoles of the film's faces, which the potential and the assumed amount of hydrogen set, and the standard errors leave that out. The potential feels no long-range field, and nothing keeps a film unpolarised. So a stack's barriers are for the film's middle, between faces whose own can differ by 2 eV. An insulator that is grown on a sheet may meet it quite differently, and its screening of the sheet's gap isn't included.", "A stack has a gap if r²SCAN gives it over 0.3 eV at its one k-point. The others are averaged in, and the mean is unsound if they are the majority.", "By our own rule, a cell is partly crystallised if its cations' strongest Bragg peak is over half a perfect crystal's. Glassy ones have 0.15 to 0.4 of it, and some lie between.", "The hybrid's gaps of these glasses can miss those of real films by about 2 eV either way. Silica's is 9.9 eV against a measured 8.9 (Afanas'ev and Stesmans, 2000).", "The quick quench leaves defects in some films, such as molecules of water, or silicon with under four anions."], "percent_of_stacks_with_a_gap": 100.0, "channel_gap_ev": 2.09, "values": {"electron_barrier_ev": 0.662, "hole_barrier_ev": 3.59, "insulator_gap_ev": 6.341, "density_g_cm3": 3.943, "optical_permittivity": 2.972}, "standard_errors_of_sampling": {"electron_barrier_ev": 0.112, "hole_barrier_ev": 0.1, "insulator_gap_ev": 0.116, "density_g_cm3": 0.102, "optical_permittivity": 0.069}, "standard_deviation_between_stacks_ev": 0.303, "with_the_glass_edges_from": {"r2scan": {"electron_barrier_ev": -0.203, "hole_barrier_ev": 1.967}, "hse06": {"electron_barrier_ev": 0.164, "hole_barrier_ev": 2.724}, "dielectric_dependent_pbe0_at_rest": {"electron_barrier_ev": 0.799, "hole_barrier_ev": 3.715}}, "partly_crystallised_but_counted_with_the_rest": {"stacks": "0 of 16", "cells_of_the_glass": "0 of 6"}, "estimate_for_four_sheets": {"how": "No such stack was calculated. Four free sheets' edges are placed by the potentials at their outermost sheet's atoms, in the monolayer's line-up. They are from a 6×6 k-mesh, which can widen the gap by about 0.1 eV.", "electron_barrier_ev": 0.697, "hole_barrier_ev": 3.971, "channel_gap_ev": 1.674}, "definitions": "The barrier for holes is the channel's valence edge less the insulator's, and that for electrons is the insulator's conduction edge less the channel's. By our own rule, the glass's valence edge passes over one filled level for every 20 anions, which in oxides usually puts it 0.2 to 0.7 eV under the highest, and with nitrogen can put it further. Its conduction edge passes over up to as many empty levels that are spread over fewer than ten atoms.", "run_times": ["r²SCAN and HSE06 on the channel in our DFT code, 2 runs (3 to 12 atoms): 22 to 28 s each on 16 vCPUs (AMD EPYC, Intel Xeon).", "melt, quench and vibrations of the glass with PET-MAD, 6 runs (111 atoms): 2,036 to 2,471 s each on 4 vCPUs (AMD EPYC).", "r²SCAN relaxation of the glass in our DFT code, 6 runs (111 atoms): 193 to 718 s each on 16 vCPUs (AMD EPYC, Intel Xeon).", "levels of the glass in our DFT code, once with HSE06 and twice with dielectric-dependent PBE0, 6 runs (111 atoms): 294 to 1,999 s each on 16 vCPUs (AMD EPYC, Intel Xeon).", "melt and quench of the film with PET-MAD, 16 runs (132 atoms): 1,070 to 3,386 s each on 4 vCPUs (AMD EPYC, Intel Xeon).", "relaxation of the sheet on the film with PET-MAD and D3, 16 runs (168 atoms): 428 to 633 s each on 4 vCPUs (AMD EPYC).", "r²SCAN+rVV10 relaxation of the stack in our DFT code, 16 runs (168 atoms): 68 to 297 s each on 16 vCPUs (AMD EPYC, Intel Xeon)."]}